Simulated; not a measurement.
{"property": "binding of a point defect to a dislocation", "host": "SiC", "host_structure": "4H", "dislocation": "basal 30° Shockley partial", "burgers_vector": "1/3⟨1-100⟩, 1.78 Å long", "line": "⟨11-20⟩", "glide_plane": "(0001)", "core": "Si core", "form": "glide set, with its core atoms paired along the line", "defect": "interstitial N", "series": ["Interstitials at the basal 30° Shockley partial (Si core) in 4H-SiC, by defect", "Interstitial N at the dislocations of 4H-SiC, by dislocation"], "definition": "The defect's energy in the perfect crystal less that at its best place found at the core, each over the same cell without it, so that a positive value means attraction. The defect is defined by the atoms added and removed, and may take any shape. The main value has the Fermi level at the middle of each method's own gap, and on each side the charge that HSE06 makes stable there, among those found. The cores' own bands keep their filling.", "cell": "A periodic cell of 896 atoms, 12.3 Å long along the line, has two straight dislocations of opposite sign, joined by a ribbon of single Shockley stacking fault. Each lies 17 Å from the nearest other, and the cell was strained to cancel its mean stress, except along the line. The two cores are chemically unlike. One dislocation takes the defect.", "method": "Plane-wave PAW DFT in our DFT code, at 0 K, with no vibrations or spin–orbit coupling. Every run has a cutoff of 330 eV (the middle of its fade, and below the program's default for many elements) and Gaussian smearing of 0.01 eV. r²SCAN relaxed the structures, at its own lattice. The values in HSE06 and a dielectric-dependent r²SCAN hybrid (15.1% exact exchange, which is 1/ε∞ in r²SCAN) are single points on those. Each supercell's energy follows our DFT code's search for lower electronic states, magnetic ones included. The reference is a perfect supercell of 896 atoms with the same length along the line. Forces are under 0.02 eV/Å, at the k-point (¼, ¼, ¼). Charged cells have Kumagai and Oba's correction, with r²SCAN's static permittivity (a mean of 10.0), and the two cells are aligned by the potential at the atoms farthest from the cores. A charge counts only where our own test finds its carriers bound to the defect, and not spread through the cell or along a core. A carrier that only a hybrid's own relaxation would trap is missed.", "search": "At the core the learned potential PET-MAD made 96 relaxations, from unlike hollows and other places and from random leaps. At each charge of the main search another learned potential relaxed 76 starts. In 240 more in all, the interstitial had changed places with a near atom. DFT relaxed 27 structures: the lowest of those, and at other charges its own lowest and some with a bond opened. The perfect crystal was searched likewise, with 25 in DFT.", "known_errors": "This kind of calculation missed its small check against measurements. In Si, r²SCAN binds neutral O 44% and neutral B 90% more strongly than measured, and neutral Au 53% more weakly, though measurements average over sites. A weaker check of sites, mostly against images of nitride alloys, passed with 9 of 10: in eight cases in GaN, AlN and diamond (four from one experiment) r²SCAN puts the solute on the observed side of the core, as its size alone would, and in GaN it picks the dislocation that gathers more Al, but not the one that gathers more Mg. Binding energies in other hosts, and the charge levels, are unchecked. In 15 repeats, a cell with 1.8 times the atoms changed r²SCAN's binding by 0.025 eV (3%) on average, and by up to 0.08 eV (20%) for a charged dopant in GaAs. In 5, a longer line changed it by 0.016 eV (1%) on average. In 29 random cases, two searches from different seeds, one twice as wide and neither with exchanges of atoms, gave main values within 0.05 eV in 25. For a vacancy and an interstitial in SiC they differed by 0.6 and 0.7 eV (19 and 66%). In 6 cases the energy at some charge differed by over 0.1 eV, so the other charges and the levels are less sure. On 67 bindings in 14 semiconductors, r²SCAN in VASP differed by 0.024 eV (2%) on average, and at most by 0.18 eV (43%), for Cu in InP. That leaves out five in which VASP ended in another spin state, and those in which it gave no value. In 58 tests of r²SCAN, PBEsol and RPBE on small cells, these settings gave forces within 0.5% of those at 600 eV with the default cores.", "charge": {"at_the_core": 1, "in_the_perfect_crystal": 0}, "binding_energy_eV": {"r²SCAN": 2.07, "HSE06": 2.22, "dielectric-dependent r²SCAN hybrid": 2.14}, "agreement": "All find attraction. They span 0.15 eV, or 7% of their mean size.", "by_charge": {"+3": {"r²SCAN at the core": "4 Si at 1.77–1.98 Å, 0.0 μB, but not stable while the clean core is neutral, so the core itself may hold these carriers", "r²SCAN in the perfect crystal": "4 Si at 1.86–1.91 Å, 0.0 μB"}, "+2": {"r²SCAN at the core": "4 Si at 1.79–1.98 Å, 1.0 μB, but not stable while the clean core is neutral, so the core itself may hold these carriers", "r²SCAN in the perfect crystal": "4 Si at 1.87–1.91 Å, 1.0 μB"}, "+1": {"r²SCAN at the core": "1 C + 2 Si at 1.45–1.68 Å, 0.0 μB", "r²SCAN in the perfect crystal": "1 C + 2 Si at 1.32–1.77 Å, 0.0 μB", "binding_eV": {"r²SCAN": 2.8, "HSE06": 2.84}}, "0": {"r²SCAN at the core": "1 C + 2 Si at 1.50–1.73 Å, 1.0 μB", "r²SCAN in the perfect crystal": "1 C + 2 Si at 1.38–1.71 Å, 1.0 μB", "binding_eV": {"r²SCAN": 1.75}}, "−1": {"r²SCAN at the core": "1 C + 1 Si at 1.44–1.68 Å, 0.0 μB", "r²SCAN in the perfect crystal": "1 C + 1 Si at 1.43–1.63 Å, 0.0 μB", "binding_eV": {"r²SCAN": 2.0, "HSE06": 1.99}}, "−3": {"r²SCAN at the core": "leaves electrons in a band", "r²SCAN in the perfect crystal": "leaves electrons in a band"}}, "charge_levels": {"about": "Transitions between the charges that count, in eV above the perfect crystal's valence edge, so with no shallow, hydrogen-like ones. HSE06 has only the charges that r²SCAN makes stable in or near its gap, at the core or in the crystal. The core's are given only within the window in which the clean core stays neutral, as judged by the clean array's bands and by opening a bond to trap two carriers.", "r²SCAN": {"crystal's_gap": 2.61, "in_the_perfect_crystal": {"+3/+2": 0.31, "+2/+1": 0.4, "+1/0": 0.58, "0/−1": 1.67}, "window": [0.44, 2.44], "at_the_core": {"+1/−1": 1.52}, "binding_eV_with_the_Fermi_level_at_the_window's_ends": [2.8, 2.0]}, "HSE06": {"crystal's_gap": 3.14, "in_the_perfect_crystal": {"+3/+2": 0.65, "+2/+1": 0.69, "+1/0": 0.96, "0/−1": 1.99}, "window": [0.72, 2.96], "at_the_core": {"+1/−1": 1.9}, "binding_eV_with_the_Fermi_level_at_the_window's_ends": [2.84, 1.99]}}, "by_place": {"about": "r²SCAN's binding at each unlike place that it relaxed, with the charge −1 there and in the perfect crystal.", "columns": ["x from the core's middle (Å)", "y", "the clean site's volume (% over the crystal's)", "nearest atoms", "binding (eV)"], "rows": [[-0.1, -2.3, 4.5, "1 C + 1 Si at 1.44–1.68 Å", 2.0], [-0.8, -2.8, 4.3, "3 Si at 1.69–1.86 Å", 1.9], [-0.1, -2.5, 4.6, "1 C + 1 Si at 1.44–1.68 Å", 1.78], [-0.4, -0.1, 4.6, "1 C + 2 Si at 1.49–1.72 Å", 1.28], [0.6, 0.0, 4.9, "1 C + 2 Si at 1.49–1.71 Å", 1.21], [-1.2, -0.1, 2.5, "1 C + 2 Si at 1.43–1.71 Å", 1.18], [-1.4, -0.3, 2.6, "1 C + 2 Si at 1.44–1.71 Å", 1.07]]}, "structures_in_r²SCAN": {"about": "Of the main states. Atoms are given in Å from the guest, with z along the line, and at the core y normal to (0001). The crystal's nearest neighbours are 1.89 Å apart. An interstitial's clean site is the six nearest atoms of the clean cell. A Löwdin charge depends on its basis, and suits only a comparison of the two places.", "clean_core": {"period_ang": 6.16, "in_6.16_ang_of_line": {"rings_of_3_4_5_or_7_atoms": {"5": 3}, "atoms_without_their_four_usual_neighbours": {"Si bonded to 3 C and 1 Si": 2}}, "shortest_and_longest_bonds_ang": {"Si–C": [1.83, 1.99], "Si–Si": [2.36, 2.36]}, "least_and_greatest_bond_angle_deg": [91, 124]}, "at_the_core": {"ang_from_the_core's_middle": 1.3, "side": "level with its middle", "clean_site's_Voronoi_volume_percent_over_the_crystal's": 2.5, "electron's_potential_energy_at_the_clean_site_over_the_far_atoms'_eV": -0.0, "nearest_atoms": "1 C + 2 Si at 1.45–1.68 Å", "host_atoms_that_moved_over_0.3_bonds": 1, "Lowdin_charge_e": -0.73, "moment_added_to_the_cell_muB": 0.0, "charge_correction_eV": 0.07, "atoms": ["N 0.00 0.00 0.00", "C 0.10 -0.28 1.42", "Si 1.48 0.67 0.37", "Si -1.17 0.59 -1.05", "C -0.21 -0.13 -2.48", "Si 0.11 -2.16 1.25", "Si -1.19 0.46 2.48", "Si 0.01 -1.98 -2.00", "C 0.98 -2.62 -0.35", "C 1.39 2.46 0.43", "C -1.26 2.44 -1.01", "C -2.83 -0.17 -0.73", "C 3.03 -0.19 0.13", "Si -0.41 2.99 0.54", "C -1.74 -2.68 1.06", "C -1.25 2.33 2.13"]}, "in_the_perfect_crystal": {"nearest_atoms": "1 C + 2 Si at 1.38–1.71 Å", "host_atoms_that_moved_over_0.3_bonds": 1, "Lowdin_charge_e": -0.73, "moment_added_to_the_cell_muB": 1.0, "guest's_Hirshfeld_moment_muB": 0.1, "relaxation_volume_from_the_cell's_pressure_ang3": 11.5, "atoms": ["N 0.00 0.00 0.00", "C 0.57 0.80 0.97", "Si 0.24 -1.62 0.40", "Si -0.69 1.01 -1.19", "C -0.64 -2.19 -1.12", "Si -0.59 1.22 2.27", "Si 2.27 1.21 0.63", "C 0.29 0.45 -2.65", "C -2.45 0.45 -1.09", "C -0.57 -2.06 2.04", "C 2.06 -2.06 0.52", "Si 0.29 -1.46 -2.59", "Si -2.39 -1.46 -1.06", "C -0.57 2.91 -0.98", "C -2.32 0.49 2.06", "C 2.96 0.49 -0.97"]}}, "run_times": ["r²SCAN relaxation of the host alone in the dipole's cell, with a search for lower electronic states, in our DFT code (896 atoms): 552 s on 32 vCPUs (AMD EPYC).", "a search of a defect's sites and shapes, with the learned potential PET-MAD, 2 runs (896 atoms): 566 to 979 s each on 16 vCPUs (AMD EPYC).", "r²SCAN relaxation of the defect in the dipole's cell, with a search for lower electronic states, in our DFT code, 27 runs (897 atoms): 34 to 96 s each on one H100.", "relaxations with a learned potential, and not DFT, 21 runs (897 atoms): 16 to 47 s each on one shared H100.", "r²SCAN relaxation of the host after the guest has left, in the dipole's cell, with a search for lower electronic states, in our DFT code, 7 runs (896 atoms): 33 to 39 s each on one H100.", "HSE06 single point of the defect in the dipole's cell, with a search for lower electronic states, in our DFT code, 3 runs (897 atoms): 62 to 64 s each on one H100.", "HSE06 single point of the host alone in the dipole's cell, with a search for lower electronic states, in our DFT code (896 atoms): 57 s on one H200.", "r²SCAN relaxation of carriers that the clean core traps, in the dipole's cell, with a search for lower electronic states, in our DFT code, 2 runs (896 atoms): 548 to 551 s each on 32 vCPUs (AMD EPYC).", "HSE06 single point of carriers that the clean core traps, in the dipole's cell, with a search for lower electronic states, in our DFT code (896 atoms): 56 s on one H200.", "dielectric-dependent r²SCAN hybrid single point of the defect in the dipole's cell, with a search for lower electronic states, in our DFT code (897 atoms): 90 s on one H100.", "dielectric-dependent r²SCAN hybrid single point of the host alone in the dipole's cell, with a search for lower electronic states, in our DFT code (896 atoms): 78 s on one H200.", "r²SCAN relaxation of the host alone in the perfect supercell, with a search for lower electronic states, in our DFT code (896 atoms): 455 s on 32 vCPUs (AMD EPYC).", "r²SCAN relaxation of the defect in the perfect supercell, with a search for lower electronic states, in our DFT code, 25 runs (897 atoms): 33 to 294 s each on one H100.", "HSE06 single point of the defect in the perfect supercell, with a search for lower electronic states, in our DFT code, 5 runs (897 atoms): 63 to 109 s each on one H100.", "HSE06 single point of the host alone in the perfect supercell, with a search for lower electronic states, in our DFT code (896 atoms): 61 s on one H200.", "dielectric-dependent r²SCAN hybrid single point of the defect in the perfect supercell, with a search for lower electronic states, in our DFT code (897 atoms): 85 s on one H100.", "dielectric-dependent r²SCAN hybrid single point of the host alone in the perfect supercell, with a search for lower electronic states, in our DFT code (896 atoms): 88 s on one H100."]}